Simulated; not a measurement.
{"formula": "BaMoSbO6", "space_group": "P312", "property": "refractive index and optical absorption", "method": {"name": "r²SCAN+U by independent particles, moved to HSE06's gap, without excitons, local fields, phonons or spin–orbit coupling", "program": "dft", "known_error": "We have no test on magnets, and in our tests on 54 other crystals with direct gaps over 1.2 eV, it missed the refractive index measured below the gap by 3% on average."}, "notes": ["Those differ slightly, which adds to the error of any difference between the runs, and can by itself fail a check.", "In a magnet one shift for all transitions is crude, and those within an ion's own shell, which colour many such crystals, are missing. If p, d or f levels of Sb form a band edge, spin–orbit coupling mixes them, which can brighten a weak or forbidden transition, though not one that parity forbids, and can shrink the spread between polarisations.", "Spin–orbit coupling, which is left out, may change the gap and this spectrum.", "The onsets share the error of HSE06's gap. In our one test on a magnet of a 4d or 5d metal HSE06's gap was about 2 eV wider than the measured one, and in 44 magnetic insulators of 3d metals it missed by 0.7 eV on average.", "The remaining notes are on the crystal's structure and ground state.", "The gap in r²SCAN+U may be too narrow, but a U on Mo or W can also open a gap in a crystal that is really a metal.", "r²SCAN+U can choose the wrong magnetic order, or give one to a crystal that really has none.", "A U can give moments to a compound with one d electron that really has none, as it does the metal SrVO₃, and VO₂, whose ions really pair."], "caution": "Some of these results are doubtful; see the notes after them.", "structure": {"cell": {"a": 5.363, "c": 5.655}, "sites": [["Ba", "1a", 0, 0, 0], ["Mo", "1d", "1/3", "2/3", 0.5], ["Sb", "1f", "2/3", "1/3", 0.5], ["O", "6l", 0.0018, 0.4016, 0.6978]], "relaxed_in": "r²SCAN+U (U = 2.7 eV on Mo)", "starting_structure": "a calculated one from the Alexandria database"}, "values": {"refractive_index_at_long_wavelengths": 2.03, "electronic_permittivity": 4.11, "refractive_index_at_589_nm": 2.13, "refractive_index_at_589_nm_by_polarisation": {"across c": 2.18, "along c": 2.02}, "birefringence_at_long_wavelengths": 0.099, "birefringence_at_589_nm": 0.173, "abbe_number": null, "onset_of_direct_absorption_at_1_per_μm_eV": 2.36, "onset_above_band_gap_eV": 0.25, "onset_of_direct_absorption_at_10_per_μm_eV": 3.4, "direct_absorption_at_589_nm_per_μm": 0, "efficiency_of_an_ideal_solar_cell_0.5_μm_thick_by_direct_absorption_percent": 12.8}, "ground_state": {"method": "r²SCAN+U", "program": "dft", "energy_above_hull_meV_per_atom": 70, "magnetic_order": "antiferromagnetic"}, "notes_on_the_results": {"notes": ["Every transition is moved up by 0.35 eV, which makes the least direct gap 2.20 eV, as in HSE06. The band gap in HSE06 is 2.10 eV, and without phonons nothing is absorbed between the two.", "The transition across r²SCAN+U's least direct gap is weak: its Kane energy 2|p|²/m is 0.01 eV, as a mean over polarisations (0.02 across c and 0.00 along c). The first transition at that point whose mean Kane energy is 1 eV or more lies 2.92 eV higher.", "Some polarisation reaches 1 per μm at 2.20 eV, but from 3.69 to 3.93 eV none does, and only at 3.96 eV do they all. By axis, it is first reached at 2.33 eV across c and 3.96 eV along c. In between, the strongest absorption falls back to 0.00 per μm, at 3.77 eV.", "Up to 9 eV, the mean ε₂, smoothed, has 5 peaks, of which the lowest in energy and the most prominent are 0.43 at 3.0 eV, 0.87 at 3.5 eV, 4.2 at 5.1 eV and 4.9 at 8.0 eV.", "The mean index rises by 0.0348 from 656 to 486 nm, for an Abbe number of 32.5, which doesn't count, since the crystal absorbs at or near those wavelengths.", "Sunlight (AM1.5G) offers 12.4 mA/cm² above the band gap of 2.10 eV, of which a film 500 nm thick on a mirror, with no reflection at its front, absorbs 7.8 by direct transitions. With only the radiative loss of a perfect absorber with that gap, a film's efficiency would be 12.8%.", "The order of its spins splits polarisations that the given structure makes alike, so the spread of the onsets is unsure, and the birefringence may owe something to that order.", "A weaker band lies below the main absorption, and the onset at 1 per μm may be either's.", "HSE06 can hold up moments and open a false gap in a compound of a 4d or 5d metal that is really a metal, as many ruthenates and molybdates are."]}, "run_times": {"this_property": ["HSE06 single point with band energies (18 atoms, 30 k-points, bands at 4 k-points, spin-polarised): 75 s on 16 vCPUs (AMD EPYC).", "PBEsol+U single point, 2 runs (18 atoms, 12 k-points, spin-polarised): 11 s each on 4 vCPUs (AMD EPYC).", "PBEsol+U search for the lowest filling of the orbitals (18 atoms, 12 k-points, spin-polarised, light settings): 45 s on 4 vCPUs (AMD EPYC).", "HSE06 single point with band energies (18 atoms, 30 k-points, bands at 4 k-points, spin-polarised): 5.1 min on 16 vCPUs (AMD EPYC).", "r²SCAN+U single point with independent-particle optics, 2 runs (18 atoms, 192 k-points, spin-polarised): 52 s (1 k-point for the optics, 47 empty bands) and 40 min (79 empty bands) on 16 vCPUs (AMD EPYC).", "Together these used 13 vCPU-hours."]}}